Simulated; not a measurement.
{"formula": "AgCuNiF6", "space_group": "P-31c", "property": "magnetic ground state among collinear orders", "method": {"name": "r²SCAN+U (U = 2.4 eV on Ni)", "program": "dft", "known_error": "On oxides and halides with a U in our tests, it told rightly whether a magnet has a net moment or is an antiferromagnet in 158 of 184, missed measured ordered moments by 0.3 μB on average, and gave an order to 10 of 11 that really have none. Its competing phases and elements may have used one too. Put on one zero, their energies agreed within 0.13 meV per atom in nine of ten, but about one magnetic run in fifty ended in another state."}, "notes": ["The moments are spins alone, and a site's is that within a sphere whose radius is about 0.4 of its atom's shortest bond."], "caution": "Some of these results are doubtful; see the notes after them.", "values": {"magnetic_order": "antiferromagnetic", "kind_of_order_is_decided_in_this_method": true, "net_moment_μB_per_formula_unit": 0.0, "site_moments_μB": {"Cu": [1.07, -1.07], "Ni": [1.76, -1.76], "F": [0.13, -0.13]}, "list_of_orders": [{"order": "the ground state's order (spins opposed in none of the Cu–Ni pairs at 2.98 Å and all at 4.98 Å)", "energy_meV_per_magnetic_atom": -2.3}, {"order": "spins opposed in none of the Cu–Ni pairs at 2.98 Å and half at 4.98 Å", "energy_meV_per_magnetic_atom": -1.3}, {"order": "parallel spins", "energy_meV_per_magnetic_atom": 0}, {"order": "spins opposed in 1/3 of the Cu–Ni pairs at 2.98 Å and none at 4.98 Å", "energy_meV_per_magnetic_atom": 1.7}, {"order": "Cu opposed to Ni (spins opposed in all of the Cu–Ni pairs at 2.98 Å and all at 4.98 Å)", "energy_meV_per_magnetic_atom": 4.4}]}, "structure": {"cell": {"a": 5.161, "c": 9.951}, "sites": [["Ag", "2b", 0, 0, 0], ["Cu", "2c", "1/3", "2/3", 0.25], ["Ni", "2d", "2/3", "1/3", 0.25], ["F", "12i", 0.0119, 0.3659, 0.1432]], "relaxed_in": "r²SCAN+U (U = 2.4 eV on Ni)", "starting_structure": "a calculated one from the Alexandria database"}, "ground_state": {"method": "r²SCAN+U", "program": "dft", "energy_above_hull_meV_per_atom": 17}, "notes_on_the_results": {"notes": ["By their coarse meshes of k-points, the list's energies can be several meV off.", "Spins are parallel out to 2.98 Å, and opposed in all of the Cu–Ni pairs at 4.98 Å and in none of the Cu–Cu pairs at 5.16 Å. The spins form alternating (001) layers, 5.0 Å apart.", "This is the lowest state found from 15 collinear starts. The list's distances and energies, per Cu or Ni atom, are from rougher runs with fewer k-points, on the structure relaxed from parallel spins. With the full k-points, and relaxed only where that promised a gain, this state lies 2.2 meV per Cu or Ni atom below parallel spins. Relaxing this order promised next to no gain, so its structure is the one to which the parallel start relaxed. The list leaves out further states, from +1.8 up.", "The electrons with a U may settle in several states, and this is the lowest that a search found in this cell.", "The crystal has moments on Cu, which has no U, and in our tests on such compounds the gap in r²SCAN+U was typically a third of HSE06's."]}}